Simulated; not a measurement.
{"formula": "V3NiRu4", "space_group": "I4/mmm", "property": "magnetic ground state among collinear orders", "method": {"name": "r²SCAN", "program": "dft", "known_error": "On metals of V to Ni other than oxides and halides in our tests, it told rightly whether a magnet has a net moment or is an antiferromagnet in 82 of 96, made strong magnets' net moments 14% too large on average, and gave moments to 13 of 22 that have no magnetic order. Its competing phases and elements may have used any of our builds. Put on one zero, their energies agreed within 0.13 meV per atom in nine of ten, but about one magnetic run in fifty ended in another state."}, "notes": ["The moments are spins alone, and a site's is that within a sphere whose radius is about 0.4 of its atom's shortest bond.", "A label such as V1 counts that element's sites, in the structure's order.", "Moments that are too large can reverse the polarisation's sign, as they do in iron.", "In our tests r²SCAN made most magnetic metals' net moments too large, a few by over half. A weak moment can be several times too large, and even a large one may not be real."], "caution": "Some of these results are doubtful; see the notes after them.", "values": {"magnetic_order": "ferromagnetic", "kind_of_order_is_decided_in_this_method": true, "net_moment_μB_per_formula_unit": 0.58, "magnetisation_T": 0.065, "site_moments_μB": {"V1": -0.19, "V2": -0.12, "Ni": 0.54, "Ru": 0.13}, "spin_polarisation_at_fermi_level_percent": -70, "list_of_orders": [{"order": "parallel spins", "energy_meV_per_magnetic_atom": 0}, {"order": "spins opposed in none of the Ni–Ni pairs at 4.21 Å and all at 6.60 Å (no moment on V)", "energy_meV_per_magnetic_atom": 11.2}, {"order": "spins opposed in half of the Ni–Ni pairs at 4.21 Å and half at 6.60 Å (no moment on V)", "energy_meV_per_magnetic_atom": 12.2}]}, "structure": {"cell": {"a": 4.214, "c": 11.769}, "sites": [["V", "2a", 0, 0, 0], ["V", "4e", 0, 0, 0.2608], ["Ni", "2b", 0, 0, 0.5], ["Ru", "8g", 0, 0.5, 0.1286]], "relaxed_in": "r²SCAN", "starting_structure": "a calculated one from the Alexandria database"}, "ground_state": {"method": "r²SCAN", "program": "dft", "energy_above_hull_meV_per_atom": 30}, "notes_on_the_results": {"notes": ["By their coarse meshes of k-points, the list's energies can be several meV off.", "The polarisation is averaged over about 0.1 eV, and is negative since it favours the minority spin.", "This is the lowest state found from six collinear starts. The list's distances and energies, per Ni, are from rougher runs with fewer k-points, on the structure relaxed from parallel spins. With the two compared states relaxed and with the full k-points, the best other state lies 8.3 meV per Ni higher. The list leaves out further states, from +14.7 up."]}}